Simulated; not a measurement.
{"formula": "AgSbO3", "space_group": "Fd-3m", "property": "relaxed structure and ground state", "method": {"name": "LDA", "program": "dft", "in_general": "The crystal is relaxed with density functional theory in a plane-wave PAW code, using LDA, the local density approximation, with spin. DFT starts from a learned potential's guess (PET-MAD or PET-OMat) where that lies near the starting structure, and from the starting structure too where the guess goes far. A few collinear magnetic orders are tried wherever a moment survives, and the relaxation keeps the starting symmetry unless such an order lowers it. All this is at 0 K, for perfectly ordered crystals, without zero-point energy, spin–orbit coupling, a Hubbard U or long-range dispersion forces.", "caveats": ["Its PAW files were made for PBE, and in tests two programs' LDA formation energies typically differed by 0.01 eV per atom, and by 0.02 in oxides."]}, "values": {"volume_Å3_per_atom": 13.18, "density_g_per_cm3": 7.0, "formation_energy_eV_per_atom": -1.182, "band_gap_eV": 0.33, "least_direct_gap_eV": 0.33, "magnetic_order": "none"}, "structure": {"origin_choice": 2, "cell": {"a": 10.178}, "sites": [["Ag", "16c", 0, 0, 0], ["Sb", "16d", 0.5, 0.5, 0.5], ["O", "48f", 0.4225, 0.125, 0.125]], "relaxed_in": "LDA", "starting_structure": "a measured one from the Crystallography Open Database", "before_relaxation": {"space_group": "Fd-3m", "origin_choice": 2, "cell": {"a": 10.244}, "sites": [["Ag", "16c", 0, 0, 0], ["Sb", "16d", 0.5, 0.5, 0.5], ["O", "48f", 0.426, 0.125, 0.125]]}}, "measured": ["Measured at 298 K: a = 10.244 Å (Laurita et al., Inorganic Chemistry, 2013; COD 4336321). The relaxed volume is 1.9% smaller. In the measured cell, the relaxed fractional coordinates put every atom within 0.04 Å of its measured place."], "notes_on_the_results": {"notes": ["Relaxed AgSbO₃: space group Fd-3m, 20 atoms in the primitive cell, 13.18 Å³ per atom, 7.00 g/cm³", "Neighbours: Ag has 6 O at 2.51 Å. Sb has 6 O at 1.96 Å [SbO₆ octahedron, angles 84 to 96°]. O has 2 Sb at 1.96 Å (133° apart) and 2 Ag at 2.51 Å. The shortest Ag–Ag distance is 3.60 Å, Ag–Sb 3.60 Å and Sb–Sb 3.60 Å.", "Formation energy: −1.182 eV per atom, from fcc Ag (space group Fm-3m), rhombohedral Sb (space group R-3m) and O₂ molecules.", "Magnetism: no moments. No lower state came from starting with parallel or opposed spins.", "Band gap (LDA): 0.33 eV, direct, at Γ."]}, "run_times": {"this_calculation": ["LDA single point, 5 runs (20 atoms): from 5 s (4×4×4 k-mesh, light settings) to 16 s (4×4×4 k-mesh, spin-polarised) on 4 vCPUs (AMD EPYC), summing to 49 s.", "LDA relaxation (20 atoms, 4×4×4 k-mesh, 5 steps): 16 s on 4 vCPUs (AMD EPYC).", "LDA single point with band energies, 2 runs (20 atoms, 5×5×5 k-mesh): 10 s (bands at 12 k-points) and 13 s (bands at 32 k-points) on 4 vCPUs (AMD EPYC).", "Together these used 5.9 vCPU-minutes."]}}